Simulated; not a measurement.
{"subject": "A step of wet etching: the Si–H bond of Si(SiH₃)(CH₃)(OH)–H, attacked in water by water, with 3 further water molecules", "context": "The cluster is a free molecule that stands for one site of silicon with carbon, with no lattice to hold it. The etchant is met in rinses and every aqueous bath. Clusters and etchants are crossed systematically, so this needn't be a workable etch, and one step's rate isn't a film's etch rate.", "cluster_smiles": "C[Si:1](O)([SiH3])[H:2]", "etchant_smiles": "[OH2:3]", "numbered_atoms": "1 is the centre, 2 leaves it, and 3 or an atom like it attacks. Protons on N, O, S and halogens are free to move, so the names are of the starting forms.", "total_charge": 0, "method": {"search": "A learned potential (OrbMol-v2), with a correction for the solvent that we fitted to DFT, searched at random for the complexes, intermediates and saddles, with protons passing directly or by way of the other molecules. It kept only paths on which the named etchant breaks the named bond, though a water may bind the centre too, and which leave the cluster's other bonds whole. So an attack by another of the molecules, on another bond or on a capping group may be faster. Most of that search ran on a quicker network that we taught to copy the potential, which then refined the lowest. All structures are closed shells, so no path by way of radicals, or of the solid's own electrons and holes, was searched.", "structures_and_vibrations": "B3LYP-D4 in PySCF, in a C-PCM continuum of water with SMD's radii (but at least 2 Å for metals), then converged the lowest candidates, followed each saddle downhill to both its ends by relaxations in short steps, and gave the vibrations, by differences of its forces. Its basis is def2-SVP on H to F, and def2-TZVP on heavier atoms without the main groups' f functions, with diffuse functions on N, chalcogens and halogens. Every structure, vibration and energy here is from DFT or beyond. ", "energies": "Final energies are single points by PySCF, in the def2-TZVPD basis with density fitting, in SMD's continuum of water at 25 °C, with SMD18's radii for Br and I and at least 2 Å for each metal. Elements past Kr have def2's scalar-relativistic core potentials, and there is no other relativity, no spin–orbit coupling and no counterpoise correction. The second continuum is C-PCM, with 1.2 times the van der Waals radii (1.32 Å for H, and at least 2.4 Å for metals) and no surface tensions. The values in a vacuum are on the same structures. There most ions with two or more negative charges don't bind their last electrons, which only the basis holds in. CCSD(T) is a composite estimate of its basis limit in a vacuum, with ωB97M-V's solvation energy added: Hartree–Fock in quadruple zeta, MP2's correlation extrapolated from triple and quadruple zeta (both by PySCF), and Psi4's DLPNO-CCSD(T) less its local MP2 in triple zeta, with its normal cut-offs, but for a tight one on pairs and looser ones on triples. The bases are jun-cc-pV(n+d)Z for H, B to F and Al to Cl, cc-pwCVnZ for the d block, and aug-cc-pwCVnZ less its highest diffuse shell for the heavier p block, with core potentials from Cu on. The d block's outer cores and the heavier p block's d shells are correlated, and other cores are frozen. On 14 small reactions of ours, the local approximation was 0.014 eV (0.6% of their mean size) from canonical CCSD(T) on average, and at most 0.04 eV (3%), and bound every complex a little too weakly.", "charges_and_bond_orders": "Charges, Wiberg's bond orders (both in intrinsic atomic orbitals) and frontier levels are ωB97M-V's in SMD. Atoms are numbered by their lines in that point's own structure, and angles are in degrees.", "free_energies": "A free energy adds to each method's energy the zero-point and thermal terms of a rigid rotor and harmonic oscillator, with Grimme's free-rotor entropy for soft modes, at 1 mol/L. Each state is the lowest arrangement that was found for it, with no symmetry number or entropy of conformers, so values are for one bond. Changes of conformer and of hydrogen bonds, the moves of protons away from an intermediate's centre or within the reactants' and products' complexes, and a metal's uptake of water are all taken to be fast.", "barriers_and_rates": "The barrier is the largest rise in free energy along the path, from the separate reactants, their complex, or any intermediate that is reached before that rise's top. B3LYP-D4, with estimated thermal terms, judges which minima off the path are so reached. But where such a minimum seemed deep enough to raise the barrier, and its way in lay within about 30 kJ/mol of that top, ωB97M-V at 25 °C settles it for all methods. Every method's barrier is along the path that is lowest by ωB97M-V, which needn't be its own lowest. Rates are Eyring's, with no tunnelling or recrossing. The continuum is that of pure water at 25 °C at every temperature, which is a rough stand-in for a hot or concentrated bath, and its own entropy is counted in the energy. Bringing molecules together costs a gas's entropy here, so a barrier from the separate reactants probably grows too fast with temperature, by roughly 15 kJ/mol in 100 K, and these rates give no reliable activation energy."}, "known_errors": "These calculations missed their check against measurements, in every method. On 31 measured rates of molecules in water, ωB97M-V's barriers are 13 kJ/mol (17%) off on average, which is over a hundredfold in rate. It orders 49 of 53 clearly different pairs of molecules' rates rightly, but its differences are about as far off as the measured ones are large. Against 19 etch rates of Si, Ge and their compounds, each taken as one site's barrier, it's 27 kJ/mol (30%) off, and orders only 16 of 21 clear pairs rightly, so it doesn't predict selectivities. Its 22 activation energies are 30 kJ/mol (51%) too low on average. No molecule tested an oxidation, fluoride's attack on Si, or any bond of Si or Ge but Si–O, and nothing tested HfO₂, ZrO₂, a low-k film or any III–V compound but AlN. For Si–Si and Si–H bonds, ωB97M-V's barriers are 4 kJ/mol (5%) off on average against five etch rates of silicon, in baths with no oxidant. In our own tests, three new searches in place of the one, with an earlier and less thorough way of following them up, moved 102 barriers by 4 kJ/mol (6%) on average, 13 of them by over 10, and by at most 26. Converging and vibrating the structures again in a triple-zeta basis on every atom moved 21 smaller cases' barriers by 1.2 kJ/mol (1.4%) on average, and by at most 4. The forces leave out the grid's response. Adding it, on a finer grid, moved 34 structures' free energies by 0.3 kJ/mol on average (0.4% of a typical barrier), and by at most 3.", "separate_reactants": {"about": "The zero of every level is the cluster alone at 1 mol/L, and the etchant together with its waters at 13.8 mol/L, which is pure water's 55.3 shared among such clusters, each in the continuum.", "cluster": {"centre": "Si2", "centre's_charge": 1.09, "centre's_neighbours": [{"atoms": "Si2–H8", "group": "H, which leaves", "length_ang": 1.492, "bond_order": 0.89, "charge": -0.19}, {"atoms": "Si2–C1", "group": "CH₃", "length_ang": 1.858, "bond_order": 0.88, "charge": -0.9, "angle_from_the_leaving_atom": 110}, {"atoms": "Si2–O3", "group": "OH", "length_ang": 1.675, "bond_order": 0.73, "charge": -0.91, "hydrogen_bonds_accepted": 0, "angle_from_the_leaving_atom": 109}, {"atoms": "Si2–Si4", "group": "SiH₃", "length_ang": 2.355, "bond_order": 0.94, "charge": 0.32, "angle_from_the_leaving_atom": 109}], "highest_filled_eV": -9.575, "lowest_empty_eV": 0.987}, "etchant_with_its_waters": {"molecules": "4 H₂O", "highest_filled_eV": -11.552}}, "mechanism": "associative: the centre takes a new group, and the bond breaks afterwards", "lowest_path_found": [{"point": "the reactants' complex", "molecules": "Si₂CH₈O + 4 H₂O", "free_energy_at_25_C_kJ_per_mol": {"ωB97M-V": 14.1, "PBE0-D3(BJ)": 8.9, "r²SCAN-D4": 9.8, "LC-ωPBE-D3(BJ)": 12.7, "CCSD(T)": 15.7, "ωB97M-V in C-PCM": 14.7}, "energy_without_thermal_terms_by_ωB97M-V_kJ_per_mol": -29.9, "centre": "Si2", "centre's_charge": 1.07, "centre's_neighbours": [{"atoms": "Si2–H5", "group": "H, which leaves", "length_ang": 1.493, "bond_order": 0.89, "charge": -0.19}, {"atoms": "Si2–C1", "group": "CH₃", "length_ang": 1.861, "bond_order": 0.89, "charge": -0.89, "angle_from_the_leaving_atom": 110}, {"atoms": "Si2–O3", "group": "OH", "length_ang": 1.669, "bond_order": 0.74, "charge": -0.9, "hydrogen_bonds_accepted": 1, "angle_from_the_leaving_atom": 109}, {"atoms": "Si2–Si4", "group": "SiH₃", "length_ang": 2.356, "bond_order": 0.95, "charge": 0.31, "angle_from_the_leaving_atom": 108}]}, {"point": "saddle 1", "what": "Between the two ends of its descents, Si2–O8 forms and H18 moves from O8 to O6.", "unstable_mode_per_cm": "544i", "that_mode_mostly_changes": ["O8–H18", "O6–H18"], "free_energy_at_25_C_kJ_per_mol": {"ωB97M-V": 106.2, "PBE0-D3(BJ)": 99.9, "r²SCAN-D4": 91.0, "LC-ωPBE-D3(BJ)": 107.0, "CCSD(T)": 116.4, "ωB97M-V in C-PCM": 108.2}, "energy_without_thermal_terms_by_ωB97M-V_kJ_per_mol": 56.2, "note": "By ωB97M-V, with the thermal terms, it lies under a neighbouring minimum, and so is no barrier from that side.", "centre": "Si2", "centre's_charge": 1.11, "centre's_neighbours": [{"atoms": "Si2–H5", "group": "H, which leaves", "length_ang": 1.559, "bond_order": 0.76, "charge": -0.29}, {"atoms": "Si2–C1", "group": "CH₃", "length_ang": 1.887, "bond_order": 0.83, "charge": -0.89, "angle_from_the_leaving_atom": 96}, {"atoms": "Si2–O3", "group": "OH", "length_ang": 1.839, "bond_order": 0.45, "charge": -0.86, "hydrogen_bonds_accepted": 2, "angle_from_the_leaving_atom": 166}, {"atoms": "Si2–Si4", "group": "SiH₃", "length_ang": 2.367, "bond_order": 0.91, "charge": 0.28, "angle_from_the_leaving_atom": 90}, {"atoms": "Si2–O8", "group": "OH", "length_ang": 1.785, "bond_order": 0.55, "charge": -0.76, "hydrogen_bonds_accepted": 1, "angle_from_the_leaving_atom": 85}], "other_changing_bonds": [{"atoms": "O6–H18", "length_ang": 1.191, "bond_order": 0.43}, {"atoms": "O8–H18", "length_ang": 1.225, "bond_order": 0.4}]}, {"point": "intermediate 1", "what": "an adduct", "molecules": "Si₂CH₉O₂⁻ + H₃O⁺ + 2 H₂O", "free_energy_at_25_C_kJ_per_mol": {"ωB97M-V": 113.0, "PBE0-D3(BJ)": 106.7, "r²SCAN-D4": 97.7, "LC-ωPBE-D3(BJ)": 114.7, "CCSD(T)": 122.9, "ωB97M-V in C-PCM": 116.0}, "energy_without_thermal_terms_by_ωB97M-V_kJ_per_mol": 56.0, "centre": "Si2", "centre's_charge": 1.12, "centre's_neighbours": [{"atoms": "Si2–H5", "group": "H, which leaves", "length_ang": 1.567, "bond_order": 0.75, "charge": -0.3}, {"atoms": "Si2–C1", "group": "CH₃", "length_ang": 1.89, "bond_order": 0.82, "charge": -0.89, "angle_from_the_leaving_atom": 95}, {"atoms": "Si2–O3", "group": "OH", "length_ang": 1.86, "bond_order": 0.43, "charge": -0.86, "hydrogen_bonds_accepted": 2, "angle_from_the_leaving_atom": 169}, {"atoms": "Si2–Si4", "group": "SiH₃", "length_ang": 2.368, "bond_order": 0.91, "charge": 0.27, "angle_from_the_leaving_atom": 89}, {"atoms": "Si2–O8", "group": "OH", "length_ang": 1.755, "bond_order": 0.6, "charge": -0.82, "hydrogen_bonds_accepted": 1, "angle_from_the_leaving_atom": 87}]}, {"point": "saddle 2", "what": "Between the two ends of its descents, Si2–H5 breaks, H19 moves from O7 to H5 and H23 moves from O9 to O7.", "unstable_mode_per_cm": "635i", "that_mode_mostly_changes": ["O9–H23", "O7–H23"], "free_energy_at_25_C_kJ_per_mol": {"ωB97M-V": 120.1, "PBE0-D3(BJ)": 108.4, "r²SCAN-D4": 99.0, "LC-ωPBE-D3(BJ)": 118.8, "CCSD(T)": 133.8, "ωB97M-V in C-PCM": 132.6}, "energy_without_thermal_terms_by_ωB97M-V_kJ_per_mol": 80.4, "centre": "Si2", "centre's_charge": 1.22, "centre's_neighbours": [{"atoms": "Si2–H5", "group": "H, which leaves", "length_ang": 1.686, "bond_order": 0.52, "charge": -0.35}, {"atoms": "Si2–C1", "group": "CH₃", "length_ang": 1.887, "bond_order": 0.81, "charge": -0.89, "angle_from_the_leaving_atom": 89}, {"atoms": "Si2–O3", "group": "OH", "length_ang": 1.764, "bond_order": 0.55, "charge": -0.97, "hydrogen_bonds_accepted": 0, "angle_from_the_leaving_atom": 175}, {"atoms": "Si2–Si4", "group": "SiH₃", "length_ang": 2.356, "bond_order": 0.9, "charge": 0.28, "angle_from_the_leaving_atom": 81}, {"atoms": "Si2–O8", "group": "OH", "length_ang": 1.734, "bond_order": 0.63, "charge": -0.88, "hydrogen_bonds_accepted": 1, "angle_from_the_leaving_atom": 86}], "other_changing_bonds": [{"atoms": "H5–H19", "length_ang": 1.315, "bond_order": 0.15}, {"atoms": "O7–H19", "length_ang": 1.038, "bond_order": 0.65}, {"atoms": "O7–H23", "length_ang": 1.204, "bond_order": 0.42}, {"atoms": "O9–H23", "length_ang": 1.213, "bond_order": 0.41}]}, {"point": "the products' complex", "molecules": "Si₂CH₈O₂ + H₂ + 3 H₂O", "free_energy_at_25_C_kJ_per_mol": {"ωB97M-V": -71.6, "PBE0-D3(BJ)": -65.2, "r²SCAN-D4": -75.4, "LC-ωPBE-D3(BJ)": -68.3, "CCSD(T)": -70.5, "ωB97M-V in C-PCM": -72.6}, "energy_without_thermal_terms_by_ωB97M-V_kJ_per_mol": -89.6, "centre": "Si2", "centre's_charge": 1.42, "centre's_neighbours": [{"atoms": "Si2–H5", "group": "H₂, which leaves", "length_ang": 3.548, "bond_order": 0, "charge": -0.0}, {"atoms": "Si2–C1", "group": "CH₃", "length_ang": 1.855, "bond_order": 0.84, "charge": -0.91}, {"atoms": "Si2–O3", "group": "OH", "length_ang": 1.655, "bond_order": 0.76, "charge": -0.94, "hydrogen_bonds_accepted": 0}, {"atoms": "Si2–Si4", "group": "SiH₃", "length_ang": 2.361, "bond_order": 0.89, "charge": 0.26}, {"atoms": "Si2–O9", "group": "OH", "length_ang": 1.655, "bond_order": 0.76, "charge": -0.94, "hydrogen_bonds_accepted": 0}], "imaginary_modes_counted_as_real_per_cm": ["21i"]}], "barrier": {"at_25_C_kJ_per_mol": {"ωB97M-V": 120.1, "PBE0-D3(BJ)": 108.4, "r²SCAN-D4": 99.0, "LC-ωPBE-D3(BJ)": 118.8, "CCSD(T)": 133.8, "ωB97M-V in C-PCM": 132.6}, "range_over_the_methods_kJ_per_mol": 34.8, "that_range_as_percent_of_ωB97M-V's_barrier": 29, "by_ωB97M-V_it_runs": "from the separate reactants to saddle 2", "its_parts_by_ωB97M-V_kJ_per_mol": {"energy_in_a_vacuum": 133.0, "the_continuum": -52.6, "zero_point_energy": -5.9, "thermal_enthalpy": -3.6, "minus_T_times_entropy": 49.2}, "the_same_rise_by_the_structures'_B3LYP-D4_kJ_per_mol": 130.9}, "rates": [{"celsius": 25, "barrier_by_ωB97M-V_kJ_per_mol": 120.1, "log10_of_the_rate_per_second_in_pure_water": {"ωB97M-V": -8.2, "PBE0-D3(BJ)": -6.2, "r²SCAN-D4": -4.6, "LC-ωPBE-D3(BJ)": -8.0, "CCSD(T)": -10.6, "ωB97M-V in C-PCM": -10.4}}, {"celsius": 80, "barrier_by_ωB97M-V_kJ_per_mol": 129.9, "log10_of_the_rate_per_second_in_pure_water": {"ωB97M-V": -6.3, "PBE0-D3(BJ)": -4.6, "r²SCAN-D4": -3.2, "LC-ωPBE-D3(BJ)": -6.2, "CCSD(T)": -8.4, "ωB97M-V in C-PCM": -8.2}}, {"celsius": 160, "barrier_by_ωB97M-V_kJ_per_mol": 144.3, "log10_of_the_rate_per_second_in_pure_water": {"ωB97M-V": -4.4, "PBE0-D3(BJ)": -3.0, "r²SCAN-D4": -1.9, "LC-ωPBE-D3(BJ)": -4.3, "CCSD(T)": -6.1, "ωB97M-V in C-PCM": -6.0}}], "another_path": {"mechanism": "associative: the centre takes a new group, and the bond breaks afterwards", "points": ["the reactants' complex", {"point": "saddle 3", "what": "Between the two ends of its descents, Si2–O7 forms, H18 moves from O6 to O8, H20 moves from O7 to O6 and H22 moves from O8 to O3.", "unstable_mode_per_cm": "593i", "that_mode_mostly_changes": ["O6–H18", "O8–H18"], "free_energy_at_25_C_kJ_per_mol": {"ωB97M-V": 111.9, "PBE0-D3(BJ)": 103.9, "r²SCAN-D4": 94.6, "LC-ωPBE-D3(BJ)": 111.4, "CCSD(T)": 123.6, "ωB97M-V in C-PCM": 116.3}, "energy_without_thermal_terms_by_ωB97M-V_kJ_per_mol": 74.6, "centre": "Si2", "centre's_charge": 1.13, "centre's_neighbours": [{"atoms": "Si2–H5", "group": "H, which leaves", "length_ang": 1.578, "bond_order": 0.72, "charge": -0.33}, {"atoms": "Si2–C1", "group": "CH₃", "length_ang": 1.89, "bond_order": 0.81, "charge": -0.89, "angle_from_the_leaving_atom": 94}, {"atoms": "Si2–O3", "group": "OH", "length_ang": 1.742, "bond_order": 0.63, "charge": -0.85, "hydrogen_bonds_accepted": 1, "angle_from_the_leaving_atom": 89}, {"atoms": "Si2–Si4", "group": "SiH₃", "length_ang": 2.367, "bond_order": 0.91, "charge": 0.28, "angle_from_the_leaving_atom": 86}, {"atoms": "Si2–O7", "group": "OH", "length_ang": 1.861, "bond_order": 0.44, "charge": -0.88, "hydrogen_bonds_accepted": 1, "angle_from_the_leaving_atom": 175}], "other_changing_bonds": [{"atoms": "O3–H22", "length_ang": 1.478, "bond_order": 0.22}, {"atoms": "O6–H18", "length_ang": 1.268, "bond_order": 0.37}, {"atoms": "O6–H20", "length_ang": 1.05, "bond_order": 0.62}, {"atoms": "O7–H20", "length_ang": 1.476, "bond_order": 0.23}, {"atoms": "O8–H18", "length_ang": 1.158, "bond_order": 0.47}, {"atoms": "O8–H22", "length_ang": 1.048, "bond_order": 0.62}], "other_imaginary_modes_counted_as_real_per_cm": ["50i"]}, {"point": "intermediate 2", "what": "an adduct", "molecules": "Si₂CH₁₀O₂ + 3 H₂O", "free_energy_at_25_C_kJ_per_mol": {"ωB97M-V": 94.4, "PBE0-D3(BJ)": 94.1, "r²SCAN-D4": 89.4, "LC-ωPBE-D3(BJ)": 98.4, "CCSD(T)": 101.3, "ωB97M-V in C-PCM": 94.8}, "energy_without_thermal_terms_by_ωB97M-V_kJ_per_mol": 51.3, "centre": "Si2", "centre's_charge": 1.12, "centre's_neighbours": [{"atoms": "Si2–H5", "group": "H, which leaves", "length_ang": 1.548, "bond_order": 0.76, "charge": -0.29}, {"atoms": "Si2–C1", "group": "CH₃", "length_ang": 1.88, "bond_order": 0.84, "charge": -0.89, "angle_from_the_leaving_atom": 97}, {"atoms": "Si2–O3", "group": "OH", "length_ang": 1.783, "bond_order": 0.52, "charge": -0.9, "hydrogen_bonds_accepted": 1, "angle_from_the_leaving_atom": 165}, {"atoms": "Si2–Si4", "group": "SiH₃", "length_ang": 2.374, "bond_order": 0.91, "charge": 0.28, "angle_from_the_leaving_atom": 88}, {"atoms": "Si2–O9", "group": "OH₂", "length_ang": 1.861, "bond_order": 0.47, "charge": -0.7, "hydrogen_bonds_accepted": 0, "angle_from_the_leaving_atom": 81}], "imaginary_modes_counted_as_real_per_cm": ["18i"]}, {"point": "saddle 4", "what": "Between the two ends of its descents, Si2–H5 breaks, H17 moves from O9 to O6, H21 moves from O6 to O8 and H22 moves from O8 to H5.", "unstable_mode_per_cm": "492i", "that_mode_mostly_changes": ["O6–H21", "O8–H21"], "free_energy_at_25_C_kJ_per_mol": {"ωB97M-V": 122.6, "PBE0-D3(BJ)": 111.9, "r²SCAN-D4": 103.2, "LC-ωPBE-D3(BJ)": 121.2, "CCSD(T)": 134.5, "ωB97M-V in C-PCM": 135.3}, "energy_without_thermal_terms_by_ωB97M-V_kJ_per_mol": 86.3, "centre": "Si2", "centre's_charge": 1.2, "centre's_neighbours": [{"atoms": "Si2–H5", "group": "H, which leaves", "length_ang": 1.641, "bond_order": 0.56, "charge": -0.33}, {"atoms": "Si2–C1", "group": "CH₃", "length_ang": 1.884, "bond_order": 0.81, "charge": -0.89, "angle_from_the_leaving_atom": 89}, {"atoms": "Si2–O3", "group": "OH", "length_ang": 1.799, "bond_order": 0.52, "charge": -0.91, "hydrogen_bonds_accepted": 1, "angle_from_the_leaving_atom": 177}, {"atoms": "Si2–Si4", "group": "SiH₃", "length_ang": 2.36, "bond_order": 0.9, "charge": 0.28, "angle_from_the_leaving_atom": 83}, {"atoms": "Si2–O9", "group": "OH", "length_ang": 1.736, "bond_order": 0.64, "charge": -0.85, "hydrogen_bonds_accepted": 1, "angle_from_the_leaving_atom": 85}], "other_changing_bonds": [{"atoms": "H5–H22", "length_ang": 1.322, "bond_order": 0.14}, {"atoms": "O6–H21", "length_ang": 1.268, "bond_order": 0.37}, {"atoms": "O8–H21", "length_ang": 1.16, "bond_order": 0.47}, {"atoms": "O8–H22", "length_ang": 1.034, "bond_order": 0.66}, {"atoms": "O9–H17", "length_ang": 1.581, "bond_order": 0.16}], "other_imaginary_modes_counted_as_real_per_cm": ["9i"]}, "the products' complex"], "barrier_at_25_C_kJ_per_mol": {"ωB97M-V": 122.6, "PBE0-D3(BJ)": 111.9, "r²SCAN-D4": 103.2, "LC-ωPBE-D3(BJ)": 121.2, "CCSD(T)": 134.5, "ωB97M-V in C-PCM": 135.3}}, "net_reaction": {"about": "That bond's reaction with the neutral reagent, between separate molecules in the continuum with no explicit water, each at 1 mol/L but for water, which is pure. Against eight measured equilibria, ωB97M-V's net reactions are 28 kJ/mol (109%) too favourable for the four in which HF replaces a borate's OH, and 6 (47%) off on average for the rest.", "smiles": "C[SiH](O)[SiH3] + O >> C[Si](O)(O)[SiH3] + [H][H]", "free_energy_at_25_C_kJ_per_mol": {"ωB97M-V": -84.1, "PBE0-D3(BJ)": -76.2, "r²SCAN-D4": -89.0, "LC-ωPBE-D3(BJ)": -79.8, "CCSD(T)": -82.0, "ωB97M-V in C-PCM": -91.3}, "energy_without_thermal_terms_by_ωB97M-V_kJ_per_mol": -72.4}, "other_saddles_or_held_points": {"about": "These are the structures' own B3LYP-D4 energies, with no thermal terms, above the reactants' complex. None is on the paths above.", "list": [{"between": ["the reactants' complex", "the products' complex"], "is_a_saddle": true, "energy_kJ_per_mol": 128.8, "changing_bonds_ang": ["Si–H 1.64", "H–H 1.33", "O–H 1.25", "O–H 1.17", "O–H 1.03", "O–H 1.58"]}]}, "starts_in_the_search": 8471, "series": ["Si(SiH₃)(OH)R–H, in which what changes is the group R on the centre", "Si(SiH₃)(CH₃)(OH)–H with each etchant"], "structures_ang": {"the separate cluster": ["C -1.124 0.175 1.415", "Si -0.576 0.082 -0.359", "O -1.131 -1.384 -0.948", "Si 1.766 0.214 -0.574", "H -0.683 -0.644 2.006", "H -2.222 0.112 1.487", "H -0.802 1.132 1.858", "H -1.189 1.190 -1.148", "H -0.926 -1.612 -1.867", "H 2.182 0.013 -1.990", "H 2.265 1.547 -0.134", "H 2.438 -0.826 0.253"], "the reactants' complex": ["C -0.675 -0.186 -2.884", "Si 0.721 -0.543 -1.706", "O 0.117 -1.540 -0.511", "Si 1.599 1.430 -0.765", "H 1.824 -1.248 -2.424", "O -1.758 1.286 1.678", "O 0.534 0.598 2.997", "O -2.422 -1.026 0.376", "O 1.442 -1.656 1.792", "H -1.091 -1.124 -3.288", "H -0.315 0.424 -3.729", "H -1.483 0.365 -2.378", "H 0.642 -1.622 0.337", "H 2.639 1.139 0.259", "H 0.531 2.240 -0.117", "H 2.226 2.270 -1.823", "H -1.497 1.927 0.999", "H -2.042 0.482 1.173", "H -0.310 0.855 2.544", "H 0.295 0.468 3.927", "H -1.536 -1.266 0.008", "H -2.985 -0.888 -0.401", "H 2.397 -1.548 1.667", "H 1.147 -0.835 2.267"], "saddle 1": ["C -0.811 -0.352 2.440", "Si -0.735 -0.772 0.602", "O 0.816 0.162 0.279", "Si 0.251 -2.836 -0.011", "H -2.145 -1.435 0.540", "O -0.322 2.081 -1.915", "O 0.882 2.857 0.326", "O -1.405 0.384 -0.582", "O 1.700 0.393 -2.255", "H -1.366 0.596 2.562", "H -1.364 -1.127 2.995", "H 0.179 -0.218 2.903", "H 1.528 -0.166 0.847", "H 0.054 -3.079 -1.474", "H 1.721 -2.993 0.223", "H -0.412 -3.986 0.678", "H 0.445 1.549 -2.279", "H -0.889 1.250 -1.277", "H 0.298 3.211 1.014", "H 0.871 1.867 0.451", "H 0.096 2.618 -1.181", "H -2.331 0.217 -0.811", "H 1.494 -0.407 -2.761", "H 1.445 0.186 -1.313"], "intermediate 1": ["C -0.810 -0.353 2.443", "Si -0.758 -0.772 0.601", "O 0.819 0.164 0.287", "Si 0.242 -2.827 -0.019", "H -2.158 -1.475 0.580", "O -0.274 2.092 -1.917", "O 0.860 2.832 0.288", "O -1.420 0.356 -0.570", "O 1.683 0.422 -2.226", "H -1.377 0.587 2.573", "H -1.343 -1.134 3.008", "H 0.184 -0.203 2.892", "H 1.522 -0.170 0.863", "H 0.002 -3.094 -1.473", "H 1.721 -2.970 0.167", "H -0.382 -3.979 0.701", "H 0.496 1.526 -2.262", "H -0.840 1.360 -1.381", "H 0.259 3.203 0.952", "H 0.860 1.842 0.444", "H 0.145 2.605 -1.144", "H -2.347 0.165 -0.772", "H 1.478 -0.368 -2.751", "H 1.438 0.192 -1.283"], "saddle 2": ["C -1.226 0.915 -0.812", "Si -0.851 -0.816 -0.161", "O -1.127 -1.611 -1.711", "Si -2.492 -1.903 1.134", "H -0.491 -0.153 1.346", "O 2.466 -0.001 -1.662", "O 1.016 1.601 1.781", "O 0.773 -1.424 -0.130", "O 2.327 2.126 -0.182", "H -0.283 1.473 -0.943", "H -1.831 1.477 -0.083", "H -1.751 0.906 -1.779", "H -0.895 -2.551 -1.712", "H -3.308 -0.880 1.859", "H -1.849 -2.728 2.203", "H -3.474 -2.813 0.461", "H 2.087 0.125 -2.546", "H 2.379 1.321 -0.806", "H 0.351 0.826 1.595", "H 1.607 1.291 2.488", "H 1.830 -0.600 -1.184", "H 1.204 -1.260 0.722", "H 1.665 1.846 0.796", "H 1.873 2.832 -0.672"], "the products' complex": ["C 0.703 -2.834 -1.365", "Si 0.582 -1.187 -0.520", "O 1.921 -1.045 0.442", "Si -1.352 -0.986 0.819", "H -1.937 -0.987 -3.009", "O 2.096 1.031 2.165", "O -0.294 2.457 -1.103", "O 0.015 2.784 1.633", "O 0.552 -0.034 -1.707", "H 1.612 -2.877 -1.988", "H 0.750 -3.652 -0.628", "H -0.170 -3.003 -2.016", "H 1.974 -0.283 1.077", "H -1.410 -2.075 1.835", "H -2.596 -1.073 0.004", "H -1.395 0.306 1.558", "H 1.998 0.736 3.083", "H 1.359 1.670 2.022", "H -1.238 2.558 -1.299", "H -0.218 2.612 -0.132", "H -0.789 2.479 2.084", "H 0.147 3.696 1.941", "H 0.241 0.881 -1.477", "H -2.551 -1.174 -3.419"], "saddle 3": ["C 1.174 -1.754 0.281", "Si -0.353 -0.649 0.409", "O -0.169 1.074 0.227", "Si -2.454 -1.626 0.894", "H -0.208 -0.464 1.970", "O 1.274 0.050 -2.898", "O -0.619 -0.727 -1.431", "O 1.359 2.039 -1.531", "O 0.215 2.576 2.542", "H 1.294 -2.261 -0.689", "H 1.149 -2.517 1.077", "H 2.074 -1.140 0.460", "H -0.046 1.546 1.082", "H -2.255 -2.737 1.877", "H -3.330 -0.640 1.605", "H -3.306 -2.196 -0.199", "H 2.056 -0.508 -2.759", "H 1.401 1.133 -2.252", "H -1.377 -0.200 -1.727", "H 0.497 -0.365 -2.326", "H 0.931 2.785 -1.985", "H 0.703 1.704 -0.786", "H -0.637 2.842 2.923", "H 0.626 2.034 3.235"], "intermediate 2": ["C -0.370 -2.141 0.112", "Si 0.214 -0.569 -0.738", "O -1.387 0.216 -0.716", "Si 0.373 -0.608 -3.107", "H 1.731 -0.870 -0.673", "O -2.843 0.278 1.522", "O -0.889 2.095 2.003", "O 3.142 0.883 1.453", "O 0.724 0.824 0.385", "H -0.208 -2.048 1.200", "H -1.436 -2.356 -0.054", "H 0.226 -3.003 -0.231", "H -1.419 1.110 -1.090", "H 1.114 0.594 -3.605", "H -0.887 -0.659 -3.912", "H 1.199 -1.779 -3.539", "H -3.728 0.612 1.316", "H -2.374 0.203 0.643", "H -0.551 2.055 2.911", "H -1.684 1.502 1.987", "H 3.733 1.488 0.975", "H 3.578 0.018 1.394", "H 0.091 1.329 0.996", "H 1.651 0.827 0.768"], "saddle 4": ["C -1.674 -1.066 -1.284", "Si -0.644 -0.038 -0.088", "O -1.744 -0.337 1.304", "Si -0.798 2.317 -0.074", "H 0.432 0.248 -1.294", "O 3.153 -0.018 0.594", "O -2.157 -2.951 1.907", "O 2.670 0.881 -1.594", "O 0.686 -0.792 0.734", "H -1.114 -1.978 -1.555", "H -2.653 -1.367 -0.882", "H -1.833 -0.502 -2.219", "H -1.527 0.156 2.109", "H -1.151 2.787 -1.450", "H -1.753 2.995 0.859", "H 0.545 2.909 0.214", "H 2.201 -0.340 0.754", "H -1.785 -3.428 1.151", "H 2.716 1.854 -1.628", "H -2.009 -1.992 1.690", "H 3.008 0.522 -0.544", "H 1.666 0.639 -1.563", "H 3.332 0.665 1.262", "H 0.432 -1.161 1.595"]}, "run_times": ["search by a learned potential (OrbMol-v2) plus a model of solvation (24 atoms): 627 s on 32 vCPUs (Intel Xeon).", "convergence of saddles, with the descents to their ends, by B3LYP-D4 in C-PCM water, in PySCF, 5 runs (24 atoms): 417 to 529 s each on 8 vCPUs (AMD EPYC).", "relaxation of the lowest candidates by B3LYP-D4 in C-PCM water, in PySCF, 4 runs (24 atoms): 250 to 574 s each on 8 vCPUs (AMD EPYC, Intel Xeon).", "vibrations by B3LYP-D4 in C-PCM water, in PySCF, 8 runs (24 atoms): 354 to 574 s each on 16 vCPUs (AMD EPYC, Intel Xeon).", "def2-TZVPD single points in PySCF, in four functionals in SMD water, and in ωB97M-V also in C-PCM and a vacuum, 14 runs (2 to 24 atoms): 5 to 567 s each on 4 vCPUs (AMD EPYC, Intel Xeon).", "search by a learned potential (OrbMol-v2) plus a model of solvation, 3 runs (12 to 13 atoms): 20 to 287 s each on 16 vCPUs (AMD EPYC).", "relaxation of the lowest candidates by B3LYP-D4 in C-PCM water, in PySCF, 5 runs (2 to 13 atoms): 12 to 137 s each on 4 vCPUs (AMD EPYC).", "vibrations by B3LYP-D4 in C-PCM water, in PySCF, 5 runs (2 to 13 atoms): 4 to 262 s each on 4 vCPUs (AMD EPYC, Intel Xeon).", "search by a learned potential (OrbMol-v2) plus a model of solvation, 2 runs (2 to 3 atoms): 10 to 13 s each on 4 vCPUs (AMD EPYC)."]}